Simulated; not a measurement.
{"formula": "ZnIn2O4", "space_group": "Fd-3m", "property": "point defect", "of": {"defect": "Al on Zn's site"}, "method": {"name": "HSE06 supercell at one k-point, with the atoms held where r²SCAN left them after a search in PBEsol, and corrected for its size", "program": "VASP 6.6.1, with our DFT code for the band gap and the permittivities, and pydefect 0.10.1 for the correction"}, "notes": ["Charges from +1 to −1 were calculated, in a supercell of 84 atoms whose images lie 10.9 Å apart. There, at one mean-value k-point, away from Γ, VASP relaxed nine defect structures with PBEsol, and then, with r²SCAN, the best at each charge that the defect held. A relaxation stops, often at its first step in the second functional, once it is predicted to gain under 4 meV more in the first or 8 meV in the second, and that gain is counted. One that runs out of steps may have up to 50 meV left. The size correction (after Kumagai and Oba) uses a static permittivity of 10.5.", "Only the nearest neighbours are listed, so longer bonds may be left out.", "The remaining notes are on the crystal's structure and ground state.", "The gap of an oxide of Zn, Cd, In or tetravalent Sn in r²SCAN is often half the real one."], "caution": "Some of these results are doubtful; see the notes after them.", "values": {"host_band_gap_eV": 2.95, "stable_charges": [1, 0], "transition_levels": [{"charges": "+1/0", "above_valence_band_eV": 2.92, "below_conduction_band_eV": 0.03, "kind": "shallow donor"}]}, "structure": {"origin_choice": 2, "cell": {"a": 8.925}, "sites": [["Zn", "8a", 0.125, 0.125, 0.125], ["In", "16d", 0.5, 0.5, 0.5], ["O", "32e", 0.256, 0.256, 0.256]], "relaxed_in": "r²SCAN", "starting_structure": "a calculated one from the Materials Project"}, "ground_state": {"method": "r²SCAN", "program": "our DFT code", "energy_above_hull_meV_per_atom": 33, "magnetic_order": "none"}, "notes_on_the_results": {"notes": ["VASP then ran HSE06 on two of the defect's structures and on the perfect cell, with the atoms held. Those are the states that were stable in r²SCAN or might become so, and the hybrid hasn't tested any other charge. The valence-band top is the perfect cell's highest level, moved by r²SCAN's step from its k-point to the true top, and the gap of 3.0 eV is HSE06's by our DFT code.", "As the Fermi level rises through the gap, the defect's charge goes from +1 to 0. (+1/0) is shallow: no deeper state of its electron was found, and a hydrogen-like model with a calculated band mass of 0.22 free-electron masses binds it by roughly 0.027 eV. No negative state was found to be stable in the gap.", "Counting from the valence-band top, the study from r²SCAN's energies, in the same gap, has (+1/0) shallow, about 0.027 eV from the conduction-band bottom by a hydrogen-like model.", "At a charge of +1, it has 4 O at 1.85 Å, where Zn had 4 O at 2.02 Å.", "In HSE06 some of the charge is in a band at a charge of 0, so that state is left out.", "At a charge of −1 the extra electrons spread widely from each of the search's usual starting structures that settled in PBEsol, whose conduction band lies too low. So three distorted starting structures were relaxed again at a k-point where that band lies 1.06 eV higher. None gave a settled structure with those electrons localised in the gap. A DX centre isn't ruled out.", "These further numbers aren't settled. A state at a charge of 0 isn't counted, since some of the charge is in a band. If it is counted, then by HSE06's own states, at +1 and 0, (+1/0) lies 0.63 eV inside the conduction band. The energy of so spread an electron depends on the cell. At its one k-point, the perfect crystal's lowest empty level lies 0.95 eV above the conduction-band bottom, and the electron gains up to 0.12 eV by exchange with itself.", "A shallow level's depth isn't the hybrid's own, since the model takes its mass and permittivity from the study in r²SCAN. HSE06 often makes so wide a gap too narrow, by a few tenths of an eV or, in the widest, by over 2 eV, so levels may lie further from one edge or both than is given, and one just inside the true gap may be missed.", "The remaining notes are on the crystal's structure and ground state.", "Learned potentials relaxed some other structures of this formula and put them higher, and DFT didn't calculate them, so one may still be lower."], "on_the_method": {"known_error": "Twenty donors' levels were 0.13 eV from measured ones on average, but the eight deeper than 0.1 eV were 0.3 off and the worst 1.2."}}, "run_times": {"this_property": ["Our DFT code, r²SCAN single point (14 atoms, 4×4×4 k-mesh): 4 s on 4 vCPUs (Intel Xeon 6975P-C).", "Our DFT code, HSE06 single point (14 atoms, 4×4×4 k-mesh): 18 s on 16 vCPUs (Intel Xeon).", "Our DFT code, r²SCAN single point with band energies (14 atoms, 5×5×5 k-mesh, bands at 4 k-points): 6 s on 4 vCPUs (Intel Xeon 6975P-C).", "Our DFT code, r²SCAN DFPT Γ-point phonons, permittivity and Born charges with their ground state (14 atoms, 5×5×5 k-mesh, further k-points of its own for the field's response): 2.7 min on 4 vCPUs (AMD EPYC).", "pydefect, finite-size charge corrections, 9 runs: 2 to 3 s each on 4 vCPUs (AMD EPYC), summing to 19 s.", "Its runs, timed or not, include those on the perfect crystal, and the semilocal search for the defect's structures."]}}